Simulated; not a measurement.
{"material": "amorphous SiO₂/largely crystalline HfO₂ with an oxide layer of 75% Pr and 25% Gd", "family": "dipole layers between amorphous silica and largely crystalline hafnia", "design": {"dopant": "Pr", "codopant": "Gd", "share": 25}, "added_cations_1e14_per_cm2": {"Gd": 1.81, "Pr": 5.44}, "method": "Learned potentials made this structure. NEP89 quenched the two films, and PET-MAD relaxed them, and then, with every mass set to 25 u, melted the middle of the stack at 5000 K, held it at 3200 K for 4.5 ps, cooled it to 1400 K in 9 ps and then to 100 K, and relaxed it. r²SCAN in VASP at 420 eV (PAW, Γ point, dipole correction) then relaxed it for up to 12 steps, towards 0.12 eV/Å. Atoms tagged 0 stayed where the potentials put them, and those tagged 2 moved as one body. A threshold shift is the vacuum step of a blank, which is the same stack with a layer of HfO₂, less this stack's. The learned potential is poor for open 4f shells, so it melted Y in place of Gd, and only the DFT relaxation tells the two apart. There Gd is trivalent, with its 4f electrons held in the core, so their levels are left out of the gap. The learned potential is poor for open 4f shells, so it melted La in place of Pr, and only the DFT relaxation tells the two apart. There Pr is trivalent, with its 4f electrons held in the core, so their levels are left out of the gap. Our DFT code has no PAW file of Eu, Gd or Yb with 4f in the core, so VASP calculated these cells. The undoped ones are our DFT code's.", "check_against_measurements": "This method missed its check: for six elements, differences between mean shifts were 0.32 V off, where 0.25 was allowed and predicting no change gives 0.44. That supports a large change's direction, and not its size. The other quantities are unchecked. Measured with Gd alone, in other stacks: about −0.35 V from a cap of unknown dose, though +0.11 V without the gate's silicon overlayer (Caraveo-Frescas et al., Applied Physics Letters, 2012). No measured shift was compared for Pr.", "limits": "There is no silicon channel, gate metal or fixed charge, and the layer was put at the interface by hand. The potentials have no explicit long-range electrostatics. PET-MAD's energies favour large dipoles more than r²SCAN's do, so it probably exaggerates differences between layers. The slab's free faces can set its gap. The melt's height is fixed by an assumed volume for each oxide, which the added thickness mostly repeats.", "note": "This is one small glass. Its step scatters from glass to glass by 0.6 to 1.2 V, depending on the layer, so only the mean of many is a prediction. A state's shares are of its weight inside VASP's PAW spheres, and another division would give other shares.", "caution": "Some of these results are doubtful; see the notes after them.", "zero_of_the_shifts": "The blank only adds HfO₂ to HfO₂, which should shift nothing, yet its vacuum step lies 0.26 ± 0.05 V from that of the stack with no layer, for an unknown cause. So the zero of these shifts is unsure by about that much, and those from the blank were mostly more negative than the measured ones.", "threshold_shift_of_all_cells_V": {"mean": -0.551, "standard_error": 0.065, "cells": 128, "mean_from_the_stack_with_no_layer": -0.287}, "r2SCAN": {"vacuum_step_hafnia_less_silica_eV": 0.958, "slab_gap_eV": 3.324, "highest_filled_state_shares": {"O": 0.95, "Si": 0.0, "Hf": 0.05, "Gd": 0.0, "Pr": 0.0}, "lowest_empty_state_shares": {"O": 0.58, "Si": 0.35, "Hf": 0.01, "Gd": 0.03, "Pr": 0.02}, "threshold_shift_V": -2.103, "largest_force_left_eV_per_angstrom": 0.144, "dopants": {"Gd": {"effective_coordination_number": 4.28, "oxygen_bond_angstrom": 2.244, "share_of_its_oxygens_on_Si": 0.33, "share_of_its_oxygens_on_Hf": 0.67}, "Pr": {"effective_coordination_number": 5.81, "oxygen_bond_angstrom": 2.431, "share_of_its_oxygens_on_Si": 0.2, "share_of_its_oxygens_on_Hf": 0.83}}, "Si_O_Si_bridges": 45, "oxygens_on_one_Si": 6, "O_O_bonds": 0}, "structure_from_the_learned_potentials": {"cell_angstrom": [10.5, 10.5, 29.0], "elements": "O O O O O O O O O Si O O Si Si O Si Si Si O O O O O O O Si O O O O O Si O O O O O O O O O O Si Si Si O Si O O O Si O O O Si Si O O Si Si Si O Si O Si Si O O Si O Si Si O Hf O O Hf Hf Hf O O Hf Hf O O O O Hf O O O O Hf Hf Hf Hf Hf O O O O Hf Hf O O O Hf O Hf O O O Hf Hf O O Hf O O Hf O Hf O O O Hf Hf O O O O O O Hf O O O O O O O O O O Gd Pr O O O Pr Pr O O O Gd O O Pr O Pr O O O Pr", "tags": "01101110110101000101001000100111001000011100110111111101000100000100111121112212122111121122111111222112222212221121222222121221111122122212111111111111111111111111", "positions_angstrom": [[2.528, 2.356, 7.59], [2.724, 8.044, 10.951], [9.072, 2.717, 14.523], [9.384, 2.866, 5.317], [0.473, 4.359, 11.596], [6.984, 3.547, 16.847], [7.596, 8.281, 12.666], [5.701, 1.542, 7.975], [4.75, 2.021, 10.492], [1.627, 7.873, 9.738], [9.777, 0.232, 5.587], [0.744, 6.681, 10.38], [1.121, 2.605, 8.364], [9.432, 1.559, 13.433], [4.651, 5.591, 5.048], [5.046, 5.304, 8.202], [5.757, 1.38, 6.363], [9.866, 9.747, 9.58], [10.267, 6.33, 7.403], [3.099, 0.212, 11.293], [6.161, 8.542, 7.705], [0.676, 4.146, 8.208], [9.421, 0.673, 10.201], [8.3, 8.687, 6.036], [2.06, 7.514, 8.188], [2.782, 2.344, 5.972], [4.521, 8.848, 12.541], [6.246, 7.569, 5.262], [6.214, 5.723, 7.17], [9.099, 8.636, 10.488], [0.916, 9.331, 9.706], [10.154, 5.638, 10.938], [2.756, 3.814, 5.284], [6.211, 10.37, 5.888], [7.272, 2.205, 9.936], [10.495, 1.789, 7.523], [9.468, 9.701, 8.041], [2.093, 6.323, 5.878], [4.251, 1.66, 5.749], [4.645, 9.212, 9.747], [1.121, 2.305, 9.959], [6.724, 7.728, 10.202], [6.706, 8.83, 6.208], [8.045, 3.649, 5.904], [3.837, 9.278, 11.158], [4.62, 1.292, 13.158], [3.29, 5.213, 5.866], [7.524, 5.929, 14.114], [2.692, 2.747, 11.976], [4.742, 6.642, 9.061], [3.87, 1.594, 11.79], [5.551, 4.03, 9.054], [0.338, 2.019, 12.647], [9.237, 6.216, 12.136], [1.117, 7.121, 6.917], [7.987, 1.102, 10.847], [1.428, 1.684, 5.323], [7.371, 4.934, 5.076], [9.78, 4.975, 8.169], [1.154, 2.842, 11.492], [6.162, 5.963, 5.565], [6.855, 2.518, 5.927], [9.676, 9.382, 6.471], [8.59, 4.231, 7.344], [10.389, 1.69, 5.891], [5.567, 8.04, 9.112], [3.717, 4.89, 7.396], [0.492, 8.458, 6.226], [7.606, 8.71, 11.099], [9.247, 5.193, 9.683], [5.775, 2.446, 9.329], [8.394, 7.04, 13.369], [3.611, 9.106, 23.952], [2.416, 5.0, 16.216], [0.611, 4.949, 20.294], [7.018, 2.65, 19.802], [1.862, 2.706, 23.522], [1.862, 7.955, 23.52], [8.2, 2.013, 16.366], [7.114, 6.666, 23.889], [5.038, 8.105, 17.607], [3.611, 5.291, 22.422], [5.362, 7.954, 23.521], [1.754, 9.744, 17.134], [10.348, 1.331, 16.437], [7.079, 8.956, 15.95], [7.152, 5.581, 20.363], [0.115, 0.041, 22.421], [10.243, 0.154, 20.268], [0.27, 7.662, 19.592], [0.11, 3.856, 23.946], [5.361, 9.421, 22.133], [0.596, 2.842, 17.503], [5.297, 1.336, 19.854], [5.127, 6.808, 19.687], [2.345, 3.466, 20.015], [7.404, 4.35, 18.752], [1.857, 5.602, 14.338], [0.113, 6.667, 23.888], [3.613, 1.416, 23.895], [1.862, 4.17, 22.13], [6.721, 9.363, 17.982], [3.288, 8.532, 16.522], [8.864, 9.425, 22.129], [1.864, 1.444, 21.94], [8.865, 6.696, 21.934], [8.862, 2.704, 23.515], [0.113, 9.108, 23.946], [8.655, 1.268, 19.691], [7.109, 3.855, 23.942], [5.359, 1.442, 21.934], [7.113, 1.415, 23.886], [8.722, 7.17, 19.638], [1.783, 6.392, 19.398], [5.362, 6.693, 21.937], [7.091, 0.107, 20.231], [5.36, 2.705, 23.516], [8.861, 4.173, 22.127], [8.868, 1.445, 21.933], [0.111, 5.29, 22.42], [1.864, 6.692, 21.937], [7.112, 0.038, 22.42], [2.022, 4.447, 18.261], [3.612, 3.858, 23.948], [1.928, 8.762, 14.719], [7.111, 5.29, 22.42], [3.612, 0.04, 22.426], [6.74, 8.018, 19.601], [1.361, 1.987, 19.114], [2.312, 6.793, 17.2], [5.696, 5.479, 18.275], [3.722, 0.169, 20.36], [1.865, 9.419, 22.128], [8.863, 7.957, 23.517], [3.295, 7.751, 19.616], [3.612, 6.665, 23.892], [0.112, 1.416, 23.892], [5.36, 4.171, 22.126], [3.503, 5.262, 20.315], [7.112, 9.106, 23.946], [9.157, 2.881, 18.311], [3.988, 10.388, 15.651], [0.299, 4.492, 16.32], [4.083, 2.764, 19.187], [5.657, 10.081, 14.348], [1.758, 0.601, 15.029], [4.31, 7.497, 15.035], [8.726, 5.77, 18.287], [4.321, 4.615, 15.891], [10.086, 4.911, 14.342], [9.553, 9.117, 16.108], [8.14, 0.521, 17.772], [2.314, 2.684, 16.19], [8.667, 8.52, 18.103], [2.859, 7.408, 13.483], [6.646, 1.252, 15.418], [8.241, 1.638, 12.334], [6.018, 6.235, 16.057], [7.08, 10.246, 11.002], [1.741, 9.904, 19.458], [9.741, 0.151, 14.111], [9.572, 7.434, 14.395], [5.44, 0.493, 18.049], [4.738, 2.332, 16.595]]}, "structure_after_r2SCAN": {"cell_angstrom": [10.5, 10.5, 29.0], "elements": "O O O O O O O O O Si O O Si Si O Si Si Si O O O O O O O Si O O O O O Si O O O O O O O O O O Si Si Si O Si O O O Si O O O Si Si O O Si Si Si O Si O Si Si O O Si O Si Si O Hf O O Hf Hf Hf O O Hf Hf O O O O Hf O O O O Hf Hf Hf Hf Hf O O O O Hf Hf O O O Hf O Hf O O O Hf Hf O O Hf O O Hf O Hf O O O Hf Hf O O O O O O Hf O O O O O O O O O O Gd Pr O O O Pr Pr O O O Gd O O Pr O Pr O O O Pr", "tags": "01101110110101000101001000100111001000011100110111111101000100000100111121112212122111121122111111222112222212221121222222121221111122122212111111111111111111111111", "positions_angstrom": [[2.528, 2.356, 7.59], [2.827, 8.126, 10.901], [9.415, 2.853, 14.362], [9.384, 2.866, 5.317], [0.496, 4.321, 11.576], [7.372, 3.355, 16.573], [7.716, 8.295, 12.692], [5.701, 1.542, 7.975], [4.981, 1.988, 10.589], [1.695, 7.881, 9.746], [9.777, 0.232, 5.587], [0.888, 6.632, 10.364], [1.121, 2.605, 8.364], [9.634, 1.64, 13.3], [4.651, 5.591, 5.048], [5.046, 5.304, 8.202], [5.757, 1.38, 6.363], [9.915, 9.744, 9.571], [10.267, 6.33, 7.403], [3.155, 0.312, 11.25], [6.161, 8.542, 7.705], [0.676, 4.146, 8.208], [9.522, 0.694, 10.128], [8.3, 8.687, 6.036], [2.06, 7.514, 8.188], [2.782, 2.344, 5.972], [4.773, 8.961, 12.338], [6.246, 7.569, 5.262], [6.214, 5.723, 7.17], [9.127, 8.656, 10.474], [0.958, 9.322, 9.684], [10.245, 5.642, 10.922], [2.756, 3.814, 5.284], [6.211, 10.37, 5.888], [7.398, 2.225, 9.784], [10.495, 1.789, 7.523], [9.468, 9.701, 8.041], [2.093, 6.323, 5.878], [4.251, 1.66, 5.749], [4.64, 9.305, 9.613], [1.149, 2.286, 9.93], [6.718, 7.868, 10.244], [6.706, 8.83, 6.208], [8.045, 3.649, 5.904], [3.92, 9.394, 11.071], [4.398, 1.407, 13.279], [3.29, 5.213, 5.866], [7.937, 5.957, 14.132], [2.844, 2.938, 11.751], [4.794, 6.648, 9.079], [3.927, 1.691, 11.791], [5.536, 4.017, 9.045], [0.635, 1.896, 12.585], [9.394, 6.314, 12.082], [1.117, 7.121, 6.917], [8.136, 1.214, 10.792], [1.428, 1.684, 5.323], [7.371, 4.934, 5.076], [9.78, 4.975, 8.169], [1.268, 2.862, 11.441], [6.162, 5.963, 5.565], [6.855, 2.518, 5.927], [9.676, 9.382, 6.471], [8.59, 4.231, 7.344], [10.389, 1.69, 5.891], [5.576, 8.081, 9.124], [3.717, 4.89, 7.396], [0.492, 8.458, 6.226], [7.663, 8.796, 11.145], [9.288, 5.227, 9.682], [5.855, 2.448, 9.326], [8.684, 7.143, 13.37], [4.141, 8.979, 23.567], [2.864, 4.833, 15.904], [1.104, 4.807, 19.93], [7.553, 2.512, 19.478], [2.392, 2.579, 23.137], [2.392, 7.828, 23.135], [8.606, 1.864, 16.047], [7.644, 6.538, 23.504], [5.474, 8.006, 17.428], [4.141, 5.164, 22.037], [5.892, 7.827, 23.136], [2.099, 9.555, 16.899], [10.894, 1.204, 16.024], [7.436, 8.776, 15.752], [7.802, 5.41, 20.002], [0.645, -0.086, 22.036], [10.75, 0.045, 19.902], [0.733, 7.49, 19.199], [0.64, 3.729, 23.561], [5.891, 9.294, 21.748], [1.075, 2.683, 17.172], [5.823, 1.261, 19.484], [5.534, 6.754, 19.348], [2.867, 3.348, 19.644], [7.863, 4.212, 18.408], [2.178, 5.531, 14.103], [0.643, 6.54, 23.503], [4.143, 1.289, 23.51], [2.392, 4.043, 21.745], [7.246, 9.246, 17.767], [3.707, 8.444, 16.343], [9.394, 9.298, 21.744], [2.394, 1.316, 21.555], [9.395, 6.569, 21.549], [9.392, 2.577, 23.13], [0.643, 8.981, 23.561], [9.174, 1.146, 19.353], [7.639, 3.728, 23.556], [5.889, 1.315, 21.549], [7.643, 1.288, 23.5], [9.194, 6.978, 19.253], [2.248, 6.262, 19.042], [5.892, 6.566, 21.552], [7.618, -0.037, 19.834], [5.89, 2.578, 23.13], [9.391, 4.046, 21.742], [9.398, 1.318, 21.548], [0.641, 5.163, 22.035], [2.394, 6.565, 21.552], [7.642, -0.089, 22.034], [2.515, 4.313, 17.933], [4.142, 3.73, 23.563], [2.323, 8.731, 14.479], [7.641, 5.163, 22.035], [4.142, -0.088, 22.041], [7.236, 7.842, 19.308], [1.898, 1.854, 18.759], [2.817, 6.641, 16.862], [6.146, 5.356, 18.043], [4.276, 0.065, 19.979], [2.395, 9.292, 21.743], [9.393, 7.83, 23.132], [3.689, 7.695, 19.238], [4.142, 6.538, 23.507], [0.642, 1.288, 23.507], [5.89, 4.044, 21.741], [4.007, 5.186, 19.941], [7.642, 8.979, 23.56], [9.632, 2.722, 17.934], [4.405, 10.299, 15.574], [0.774, 4.373, 16.123], [4.606, 2.665, 18.804], [6.125, 9.804, 14.289], [2.4, 0.586, 14.688], [4.792, 7.584, 14.792], [9.082, 5.664, 17.778], [4.767, 4.571, 15.525], [10.367, 5.049, 14.321], [10.196, 9.243, 16.001], [8.723, 0.34, 17.392], [2.806, 2.609, 15.884], [9.148, 8.403, 17.832], [3.248, 7.304, 13.301], [7.033, 1.164, 15.075], [8.53, 1.98, 12.135], [6.395, 6.212, 15.908], [7.237, 10.372, 11.133], [2.258, 9.796, 19.195], [9.57, 0.206, 13.978], [9.94, 7.572, 14.262], [6.054, 0.442, 17.698], [5.214, 2.247, 16.243]]}, "notes_on_the_results": {"known_limit": "Where our DFT code holds a lanthanide's 4f shell in the core, it uses pslibrary's PAW files with an added f projector. That projector was set by agreement with VASP, so a repeat in VASP isn't wholly independent. "}, "run_times": ["melt and quench of 2 cells with the learned potential PET-MAD, 64 runs (164 atoms): 1,934 to 5,823 s each on 4 vCPUs (AMD EPYC, Intel Xeon).", "r²SCAN relaxation in VASP, 128 runs (164 atoms): 898 to 4,539 s each on 16 vCPUs (AMD EPYC, Intel Xeon).", "HSE06 single point in VASP, 4 runs (164 atoms): 1,324 to 2,390 s each on 16 vCPUs (AMD EPYC, Intel Xeon)."]}